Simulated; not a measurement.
{"formula": "YScZn6", "space_group": "P4/mmm", "property": "plasma frequency and Fermi velocity", "method": {"name": "r²SCAN", "program": "The DFT code and BoltzTraP2 26.3.1", "known_error": "In our tests on 28 metals, its plasma frequencies missed the measured ones by 13% in the median and were mostly too high, most of all in the magnets Fe and FeSn, at 1.7 and 2.6 times the measured."}, "notes": ["BoltzTraP2 interpolated the bands from 2370 irreducible k-points. The sums over the Fermi surface are at 300 K, without spin–orbit coupling. The plasma frequency is Drude's, unscreened. All electrons are taken to have one mean free path λ, which isn't calculated. Correlations that make electrons heavier are left out."], "structure": {"cell": {"a": 4.556, "c": 6.431}, "sites": [["Y", "1a", 0, 0, 0], ["Sc", "1d", 0.5, 0.5, 0.5], ["Zn", "1b", 0, 0, 0.5], ["Zn", "1c", 0.5, 0.5, 0], ["Zn", "4i", 0, 0.5, 0.2661]], "relaxed_in": "r²SCAN", "starting_structure": "a calculated one from the Open Quantum Materials Database"}, "values": {"plasma_frequency_eV": 5.56, "rms_fermi_velocity_1e5_m_per_s": 8.36, "resistivity_times_mean_free_path_1e-16_ohm_m2": 13.6, "lowest_plasma_frequency_eV": 5.54, "highest_plasma_frequency_eV": 5.58, "resistivity_times_mean_free_path_along_best_axis_1e-16_ohm_m2": 13.3, "resistivity_times_mean_free_path_along_worst_axis_1e-16_ohm_m2": 13.7}, "ground_state": {"method": "r²SCAN", "program": "dft", "energy_above_hull_meV_per_atom": 81, "magnetic_order": "none"}, "notes_on_the_results": {"notes": ["The plasma frequency is 5.54 eV in the ab plane and 5.58 along c, with a root mean square of 5.56. On their own k-mesh, these sums have 0.28 states per eV and atom at the Fermi level.", "The resistivity times λ is 13.7 × 10⁻¹⁶ Ω m² in the ab plane and 13.3 along c, with a harmonic mean of 13.6."]}, "run_times": {"this_property": ["r²SCAN single point with band energies, 2 runs (8 atoms, 360 k-points): 11 s (bands at 60 k-points) and 14 s (bands at 144 k-points) on 4 vCPUs (AMD EPYC).", "r²SCAN single point with band energies, 7 runs (8 atoms, 360 k-points): from 7 s (bands at 356 k-points) to 25 s (bands at 2,370 k-points) on 16 vCPUs, summing to 83 s.", "BoltzTraP2, band interpolation and Boltzmann transport, 5 runs (8 atoms): from 5 s (2 bands, 60 irreducible k-points) to 56 s (3 bands, 2,370 irreducible k-points) on 4 vCPUs (AMD EPYC), summing to 89 s.", "Together these used 30 vCPU-minutes."]}}